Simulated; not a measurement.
{"formula": "LiSrGdS3", "space_group": "C2/m", "property": "Bader charges", "method": {"name": "r²SCAN, with Bader's analysis of the density", "program": "our DFT code", "known_error": "In our tests on over 100 crystals, our DFT code's and VASP's mean charges of an element differed by 0.01 e in the median, and by about 0.3 e at most, in perchlorates, where our DFT code's match a calculation with all the electrons."}, "notes": ["Sites are numbered by element in the order of the structure's list, and are given only where an element's atoms differ by 0.05 e or more.", "A Bader charge is not an oxidation state: in a salt it's usually smaller, and in an alloy it also counts how the atoms share the space.", "Our own script averages the atoms' charges, and gives any maximum of the density on a bond between two like atoms of a non-metal or metalloid to those atoms.", "The remaining notes are on the crystal's structure and ground state.", "The gap in r²SCAN is typically 20 to 30% too narrow, by our tests.", "r²SCAN can choose the wrong magnetic order, or give one to a crystal that really has none."], "values": {"mean_charges_e": {"Li": 0.9, "Sr": 1.55, "Gd": 1.92, "S": -1.46}, "charges_of_unlike_sites_e": {"S1": -1.55, "S2": -1.53, "S3": -1.41, "S4": -1.42}, "mean_basin_volumes_Å3": {"Li": 3.9, "Sr": 18.9, "Gd": 16.4, "S": 32.9}}, "structure": {"cell": {"a": 17.068, "b": 3.995, "c": 8.344, "beta": 104.28}, "sites": [["Li", "4i", -0.0003, 0, 0.7006], ["Sr", "4i", 0.3667, 0, 0.9348], ["Gd", "4i", 0.3344, 0, 0.4103], ["S", "2a", 0, 0, 0], ["S", "2d", 0, 0.5, 0.5], ["S", "4i", 0.1669, 0, 0.3581], ["S", "4i", 0.1751, 0, 0.8175]], "relaxed_in": "r²SCAN", "starting_structure": "a calculated one from the Open Quantum Materials Database"}, "ground_state": {"method": "r²SCAN", "program": "our DFT code", "energy_above_hull_meV_per_atom": 0, "magnetic_order": "antiferromagnetic"}, "run_times": {"this_property": ["Our DFT code, r²SCAN single point with Bader charges (12 atoms, 160 k-points, spin-polarised): 61 s on 16 vCPUs (Intel Xeon)."]}}